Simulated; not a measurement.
{"formula": "CsLaSnSe3", "space_group": "P2_1/m", "property": "relaxed structure and formation energy", "method": {"name": "r²SCAN+rVV10", "program": "dft"}, "notes": ["A learned potential took the relaxation's first steps, and DFT finished it. No distortion of lower symmetry was looked for, except any that an order of spins or orbitals brings, so the crystal may be unstable against one.", "The values with spin–orbit coupling rest on a further run, with no atom moved. All the others leave it out.", "The hull is built from a list of measured and predicted phases of these elements, in the same method. Most of those were relaxed by a learned potential and then loosely by DFT, which in a few left the potential's cell as it was.", "A label such as Se1 counts that element's sites, in the structure's order.", "Our list of phases has no other structure of this formula, so none was compared.", "The gap in r²SCAN+rVV10 is typically 20 to 30% too narrow, by our tests."], "structure": {"cell": {"a": 9.209, "b": 4.307, "c": 11.753, "beta": 108.18}, "sites": [["Cs", "2e", 0.2417, 0.25, 0.2779], ["La", "2e", 0.648, 0.25, 0.1524], ["Sn", "2e", 0.134, 0.25, 0.5606], ["Se", "2e", 0.1058, 0.25, 0.7768], ["Se", "2e", 0.5863, 0.25, 0.8899], ["Se", "2e", 0.6663, 0.25, 0.4169]], "relaxed_in": "r²SCAN+rVV10", "before_relaxation": {"source": "a calculated one from the Alexandria database", "space_group": "P2_1/m", "cell": {"a": 9.354, "b": 4.368, "c": 11.974, "beta": 108.14}, "sites": [["Cs", "2e", 0.2402, 0.25, 0.2735], ["La", "2e", 0.6476, 0.25, 0.1502], ["Sn", "2e", 0.1358, 0.25, 0.566], ["Se", "2e", 0.1099, 0.25, 0.7818], ["Se", "2e", 0.5819, 0.25, 0.8905], ["Se", "2e", 0.6669, 0.25, 0.4106]]}}, "values": {"formation_energy_eV_per_atom": -1.528, "energy_above_hull_meV_per_atom": 28, "cohesive_energy_eV_per_atom": 4.29, "band_gap_eV": 1.23, "gap_is_direct": false, "least_direct_gap_eV": 1.29, "density_g_per_cm3": 4.7, "volume_Å3_per_atom": 36.91, "magnetic_order": "none", "formation_energy_with_spin_orbit_eV_per_atom": -1.526, "band_gap_with_spin_orbit_eV": 1.2, "least_direct_gap_with_spin_orbit_eV": 1.26, "dimensions_of_bonding": 3, "is_polar": false, "nearest_neighbours_Å": {"Sn–Se": 2.63, "La–Se": 2.96, "Cs–Se": 3.6}, "neighbours": {"Cs": "7 Se (2 at 3.60, 3 at 3.74 and 2 at 4.04 Å) and 1 Sn at 3.75 Å", "La": "6 Se at 2.96 to 3.06 Å [LaSe₆ octahedron, angles 86 to 100°]", "Sn": "3 Se (1 at 2.63 and 2 at 2.79 Å) and 2 Sn at 3.25 Å [SnSe₃, with angles of 100 and 101°]", "Se1": "1 Sn at 2.63 Å, 2 La at 3.05 Å and 2 Cs at 3.74 Å", "Se2": "3 La (1 at 2.96 and 2 at 2.98 Å) and 2 Cs at 3.60 Å", "Se3": "2 Sn at 2.79 Å, 1 La at 3.06 Å and 3 Cs (1 at 3.74 and 2 at 4.04 Å)"}, "shortest_distances_of_other_pairs_Å": {"La–Sn": 3.98}, "lowest_mixture_of_other_formulas": [{"formula": "CsLaSe2", "space_group": "R-3m", "share_of_atoms": 0.667, "formation_energy_eV_per_atom": -2.095, "structure_is_by_analogy": true}, {"formula": "SnSe", "space_group": "Pnma", "share_of_atoms": 0.333, "formation_energy_eV_per_atom": -0.478, "structure_is_from": "the Materials Project"}], "energy_above_that_mixture_meV_per_atom": 28}, "notes_on_the_results": {"notes": ["Through its 6 Se, La shares edges with 4 La and 2 Sn. Through its 3 Se, Sn shares edges with 2 La, and corners with 2 Sn (Sn–Se–Sn 101°). That count leaves out Cs.", "The formation energy is relative to bcc Cs, double hcp La, grey Sn and trigonal Se.", "No moments survive from a start with parallel spins.", "The band gap is indirect, from a point near k = (0.04, 0.1, −0.06) to Γ. At their nearest, the two edges' k-points lie 0.15 Å⁻¹ apart. The least direct gap lies at Γ. Here k is in the reciprocal axes of the conventional cell."], "on_the_method": {"known_error": "On compounds with a large volume per atom in our tests, it missed measured formation enthalpies by 0.06 eV per atom and volumes by 1.7% on average. Its competing phases and elements may have used any of our builds. Put on one zero, their energies agreed within 0.13 meV per atom in nine of ten, but about one magnetic run in fifty ended in another state."}}, "run_times": {"relaxation_and_ground_state": ["The learned potential PET-MAD, first guess at the structure, which DFT may not use (12 atoms): 10 s on 4 vCPUs (AMD EPYC).", "r²SCAN+rVV10 single point, 2 runs (12 atoms): 17 s (18 k-points) and 37 s (24 k-points, spin-polarised) on 4 vCPUs (Intel Xeon).", "r²SCAN+rVV10 relaxation, 2 runs (12 atoms): 14 s (96 k-points, 2 steps) and 19 s (24 k-points, 7 steps) on 16 vCPUs (Intel Xeon).", "r²SCAN+rVV10 single point with band energies, 2 runs (12 atoms, 24 k-points): 9 s (bands at 20 k-points) and 20 s (bands at 73 k-points) on 16 vCPUs (Intel Xeon).", "r²SCAN+rVV10+SOC single point with band energies (12 atoms, 18 k-points, bands at 14 k-points): 25 s on 16 vCPUs (Intel Xeon).", "Together these used 27 vCPU-minutes."]}}